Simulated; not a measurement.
{"series": "The intrinsic stacking fault on (1 1 1) in zinc-blende CdTe, by free carriers", "what_changes": "the free carriers", "about": "These values are gathered from the members' own records, and the series may have further members that aren't given here. A pair of members is compared in the methods that have both. The methods disagree on it if two put it in opposite orders, each by more than any stated margin, and it's otherwise too close to tell if one is within that margin. Signs are counted likewise. A percentage is null where the mean size is within the margin. Agreement between methods doesn't show that they're right.", "quantities": [{"quantity": "the fault's energy, in mJ/m²", "methods_and_checks": [{"for": ["10×10²⁰ free electrons per cm³", "2×10²⁰ free electrons per cm³", "2×10²⁰ free holes per cm³", "10×10²⁰ free holes per cm³"], "about": "r²SCAN relaxed a member in the DFT code, with plane waves and PAW, and any other functional is a single point on that structure, scaled to its own volume but for HSE06 and TASK. The carriers have a uniform background of opposite charge in place of dopants, in the neutral crystal's lattice. The smearing weakens their binding, and a deep level can draw only on the carriers of this short cell. Against measured intrinsic, I2 and single Shockley faults in 20 semiconductors, the median error was 10% (6 mJ/m²) in r²SCAN, 11% in HSE06, 18% in PBEsol and 29% in LDA. r²SCAN missed by a factor of 1.7 to 4.6 in ZnO, where it was low, and in GaN, InN, BeO, ZnS and ZnSe, where it was high. Other stackings' energies weren't checked. The effect of strain or of carriers hasn't been checked against measurements."}, {"for": ["none"], "about": "r²SCAN relaxed a member in the DFT code, with plane waves and PAW, and any other functional is a single point on that structure, scaled to its own volume but for HSE06 and TASK. Against measured intrinsic, I2 and single Shockley faults in 20 semiconductors, the median error was 10% (6 mJ/m²) in r²SCAN, 11% in HSE06, 18% in PBEsol and 29% in LDA. r²SCAN missed by a factor of 1.7 to 4.6 in ZnO, where it was low, and in GaN, InN, BeO, ZnS and ZnSe, where it was high. Other stackings' energies weren't checked."}], "members": [{"member": "10×10²⁰ free electrons per cm³", "note": "In HSE06 the DFT code warned of excitonic_instability. That is a numerical caution on a cell with little or no gap, and not a finding.", "r2SCAN": 19.4, "HSE06": 17.4, "PBEsol": 22.8, "LDA": 26.0}, {"member": "2×10²⁰ free electrons per cm³", "r2SCAN": 10.7, "HSE06": 10.4, "PBEsol": 13.2, "LDA": 15.9}, {"member": "none", "r2SCAN": 9.3, "HSE06": 9.2, "PBEsol": 11.8, "LDA": 14.4}, {"member": "2×10²⁰ free holes per cm³", "r2SCAN": 9.4, "HSE06": 9.1, "PBEsol": 12.0, "LDA": 14.7}, {"member": "10×10²⁰ free holes per cm³", "note": "In HSE06 the DFT code warned of excitonic_instability. That is a numerical caution on a cell with little or no gap, and not a finding.", "r2SCAN": 10.2, "HSE06": 10.0, "PBEsol": 12.9, "LDA": 15.9}], "agreement": {"margin": 2.0, "all methods": {"on_each_member's_sign": {"agree": 5, "disagree": 0}, "on_each_pair's_order": {"agree": 4, "disagree": 0, "too_close_to_tell": 6}}, "HSE06 against r2SCAN": {"on_each_member's_sign": {"agree": 5, "disagree": 0}, "on_each_pair's_order": {"agree": 4, "disagree": 0, "too_close_to_tell": 6}, "mean_difference": -0.58, "mean_absolute_difference_as_percent_of_the_mean_size": 4.9, "mean_absolute_difference_in_changes_between_members_as_percent_of_their_mean_size": 18.1}, "PBEsol against r2SCAN": {"on_each_member's_sign": {"agree": 5, "disagree": 0}, "on_each_pair's_order": {"agree": 4, "disagree": 0, "too_close_to_tell": 6}, "mean_difference": 2.74, "mean_absolute_difference_as_percent_of_the_mean_size": 23.2, "mean_absolute_difference_in_changes_between_members_as_percent_of_their_mean_size": 9.3}, "LDA against r2SCAN": {"on_each_member's_sign": {"agree": 5, "disagree": 0}, "on_each_pair's_order": {"agree": 4, "disagree": 0, "too_close_to_tell": 6}, "mean_difference": 5.58, "mean_absolute_difference_as_percent_of_the_mean_size": 47.3, "mean_absolute_difference_in_changes_between_members_as_percent_of_their_mean_size": 16.3}}}]}